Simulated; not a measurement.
{"formula": "Ag8Te", "space_group": "I4/mmm", "property": "plasma frequency and Fermi velocity", "method": {"name": "r²SCAN", "program": "The DFT code and BoltzTraP2 26.3.1", "known_error": "In our tests on 28 metals, its plasma frequencies missed the measured ones by 13% in the median and were mostly too high, most of all in the magnets Fe and FeSn, at 1.7 and 2.6 times the measured."}, "notes": ["BoltzTraP2 interpolated the bands from 357 irreducible k-points. The sums over the Fermi surface are at 300 K, without spin–orbit coupling. The plasma frequency is Drude's, unscreened. All electrons are taken to have one mean free path λ, which isn't calculated. Correlations that make electrons heavier are left out."], "values": {"plasma_frequency_eV": 4.68, "rms_fermi_velocity_1e5_m_per_s": 7.58, "resistivity_times_mean_free_path_1e-16_ohm_m2": 17.9, "lowest_plasma_frequency_eV": 4.56, "highest_plasma_frequency_eV": 4.74, "resistivity_times_mean_free_path_along_best_axis_1e-16_ohm_m2": 17.8, "resistivity_times_mean_free_path_along_worst_axis_1e-16_ohm_m2": 18.1}, "structure": {"cell": {"a": 8.997, "c": 4.128}, "sites": [["Ag", "8h", 0.3264, 0.3264, 0], ["Ag", "8i", 0.3399, 0, 0], ["Te", "2a", 0, 0, 0]], "relaxed_in": "r²SCAN", "starting_structure": "a calculated one from the Alexandria database"}, "ground_state": {"method": "r²SCAN", "program": "dft", "energy_above_hull_meV_per_atom": 58, "magnetic_order": "none"}, "notes_on_the_results": {"notes": ["The plasma frequency is 4.74 eV in the ab plane and 4.56 along c, with a root mean square of 4.68. On their own k-mesh, these sums have 0.27 states per eV and atom at the Fermi level.", "The resistivity times λ is 17.8 × 10⁻¹⁶ Ω m² in the ab plane and 18.1 along c, with a harmonic mean of 17.9."]}, "run_times": {"this_property": ["r²SCAN single point with band energies (9 atoms, 320 k-points, bands at 78 k-points): 23 s on 4 vCPUs (AMD EPYC).", "r²SCAN single point with band energies, 4 runs (9 atoms, 320 k-points): from 10 s (bands at 134 k-points) to 17 s (bands at 320 k-points) on 16 vCPUs (AMD EPYC), summing to 52 s.", "BoltzTraP2, band interpolation and Boltzmann transport, 3 runs (9 atoms, 4 bands): from 9 s (78 irreducible k-points) to 11 s (357 irreducible k-points) on 4 vCPUs (AMD EPYC), summing to 30 s.", "Together these used 17 vCPU-minutes."]}}